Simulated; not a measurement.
{"material": "amorphous SiO₂ on Ga₂AsP", "family": "amorphous insulators on silicon, germanium and other cubic channels", "design": {"channel": "Ga2AsP", "host": "Si", "guest": null, "share": 0.5, "nitrogen": 0}, "what": "one periodic stack of amorphous SiO₂ and Ga₂AsP(001), with two interfaces", "formula": "Ga48As20O106P20Si47", "method": "A stack is periodic, with two abrupt interfaces on Ga₂AsP(001), and has no native oxide, interlayer, hydrogen or fixed charge. Both of the channel's faces end in Ga. The insulator has just enough extra anions to take the electrons of the faces' cut bonds. The channel is an unstrained, ordered cell of eight atoms, and not a random alloy. The insulator was melted and quenched between the faces by the learned potential PET-MAD, with every mass set to 25 u, under restraints that keep the channel whole, its back bonds free of anions, the anions apart and the film unpolarised. Then r²SCAN relaxed it for up to about eight steps at one k-point, with the channel's inner planes held, and lined up the two sides by the potentials at their atoms. The insulator's edges are medians over 6 cells of the glass alone, which PET-MAD quenched and r²SCAN relaxed. They are from PBE0 with 1/ε∞ of exact exchange, in one snapshot of PET-MAD's zero-point and 300 K vibrations. The channel's edges are HSE06's at r²SCAN's lattice, with the valence edge raised as spin–orbit coupling raises r²SCAN's. The code is our DFT code, but for the channel's lattice and spin–orbit shift and the glass's ε∞, which are VASP's.", "check_against_measurements": {"summary": "This method failed its check, against internal photoemission from one group on 12 channels and photoemission from seven groups on silicon. Between channels, a change in the insulator's conduction edge over the channel's valence edge was 0.68 eV off (root mean square), where 0.5 was allowed and predicting no change gives 0.70. A change of insulator was 0.69 eV off for electrons, against 0.64, and 0.87 for holes, against 0.92. Without silica, both were about twice as far off as predicting no change. Against internal photoemission, the conduction edges of insulators other than silica lay 0.5 eV too low on silicon, on average, and 0.5 eV too high on germanium. Barriers for holes were 0.7 eV too high on average, and Al₂O₃'s and HfO₂'s on silicon 0.9 to 2.3 eV too high. Nine of the alloy channels weren't compared, SiGe among them. The channel's gap, which the barrier for electrons subtracts, is unchecked, as are the density, the permittivity and the bonds.", "properties": {}}, "caveats": ["The potential feels no long-range field, and it sets where the ions near the interface end up, and so the interface's dipole. Melting eight pairs again in r²SCAN moved their mean barriers by up to 0.7 eV, and the standard errors leave that out.", "A stack has a gap if r²SCAN gives it over 0.3 eV at its one k-point. The others are averaged in, and the mean is unsound if they are the majority.", "By our own rule, a cell is partly crystallised if its cations' strongest Bragg peak is over half a perfect crystal's. Glassy ones have 0.15 to 0.4 of it, and some lie between.", "The hybrid's gaps of these glasses can miss those of real films by about 2 eV either way. Silica's is 9.9 eV against a measured 8.9 (Afanas'ev and Stesmans, 2000)."], "this_stack": {"electron_barrier_ev": 3.495, "hole_barrier_ev": 4.52, "r2scan_gap_at_one_k_point_ev": 1.92}, "mean_of_all_stacks": {"electron_barrier_ev": 3.766, "hole_barrier_ev": 4.249, "percent_with_a_gap": 90.0}, "partly_crystallised": false, "strongest_bragg_peak_of_the_cations": 0.192, "mean_atom_of_the_channel_faces": {"bonds_to_insulator_anions": 2.125, "bonds_to_insulator_cations": 0.188, "bonds_along_the_face": 0.0, "share_with_under_four_bonds": 0.0}, "largest_force_left_ev_angstrom": 0.031, "quench_ps": 13.8, "structure_from_learned_potential": {"lattice_angstrom": [[11.115, 0.0, 0.0], [0.0, 11.115, 0.0], [0.0, 0.0, 32.836]], "sites_fractional": [["Ga", 0.0169, 0.0012, 0.4142], ["Ga", 0.2494, 0.2448, 0.4151], ["Ga", 0.0059, 0.4985, 0.4201], ["Ga", 0.2865, 0.7938, 0.4321], ["Ga", 0.4969, 0.0209, 0.4198], ["Ga", 0.758, 0.2882, 0.4117], ["Ga", 0.5051, 0.6059, 0.4521], ["Ga", 0.7349, 0.759, 0.4226], ["P", 0.1249, 0.3748, 0.3793], ["As", 0.3866, 0.1392, 0.3719], ["P", 0.138, 0.8716, 0.3781], ["As", 0.3753, 0.6292, 0.3902], ["P", 0.6106, 0.397, 0.3819], ["As", 0.8714, 0.1262, 0.3812], ["P", 0.6182, 0.8848, 0.381], ["As", 0.8826, 0.6401, 0.3825], ["Ga", 0.0035, 0.2481, 0.3373], ["Ga", 0.2501, 0.0027, 0.3368], ["Ga", 0.0109, 0.7518, 0.338], ["Ga", 0.2502, 0.506, 0.3406], ["Ga", 0.5221, 0.265, 0.3359], ["Ga", 0.7423, 0.0011, 0.3382], ["Ga", 0.5011, 0.7481, 0.3411], ["Ga", 0.7485, 0.5063, 0.3409], ["P", 0.125, 0.125, 0.2962], ["As", 0.375, 0.375, 0.2962], ["P", 0.125, 0.625, 0.2962], ["As", 0.375, 0.875, 0.2962], ["P", 0.625, 0.125, 0.2962], ["As", 0.875, 0.375, 0.2962], ["P", 0.625, 0.625, 0.2962], ["As", 0.875, 0.875, 0.2962], ["Ga", 0.0044, 0.0, 0.2539], ["Ga", 0.2456, 0.25, 0.2539], ["Ga", 0.0044, 0.5, 0.2539], ["Ga", 0.2456, 0.75, 0.2539], ["Ga", 0.5044, 0.0, 0.2539], ["Ga", 0.7456, 0.25, 0.2539], ["Ga", 0.5044, 0.5, 0.2539], ["Ga", 0.7456, 0.75, 0.2539], ["P", 0.125, 0.375, 0.2116], ["As", 0.375, 0.125, 0.2116], ["P", 0.125, 0.875, 0.2116], ["As", 0.375, 0.625, 0.2116], ["P", 0.625, 0.375, 0.2116], ["As", 0.875, 0.125, 0.2116], ["P", 0.625, 0.875, 0.2116], ["As", 0.875, 0.625, 0.2116], ["Ga", 0.0044, 0.25, 0.1693], ["Ga", 0.2456, 0.0, 0.1693], ["Ga", 0.0044, 0.75, 0.1693], ["Ga", 0.2456, 0.5, 0.1693], ["Ga", 0.5044, 0.25, 0.1693], ["Ga", 0.7456, 0.0, 0.1693], ["Ga", 0.5044, 0.75, 0.1693], ["Ga", 0.7456, 0.5, 0.1693], ["P", 0.125, 0.125, 0.1269], ["As", 0.375, 0.375, 0.1269], ["P", 0.125, 0.625, 0.1269], ["As", 0.375, 0.875, 0.1269], ["P", 0.625, 0.125, 0.1269], ["As", 0.875, 0.375, 0.1269], ["P", 0.625, 0.625, 0.1269], ["As", 0.875, 0.875, 0.1269], ["Ga", 0.0042, 0.0017, 0.0863], ["Ga", 0.2466, 0.2509, 0.0851], ["Ga", 0.0129, 0.4906, 0.087], ["Ga", 0.2501, 0.746, 0.0829], ["Ga", 0.5076, 0.994, 0.0855], ["Ga", 0.7468, 0.2505, 0.0823], ["Ga", 0.4993, 0.5064, 0.0826], ["Ga", 0.75, 0.7439, 0.0865], ["P", 0.1383, 0.385, 0.041], ["As", 0.3655, 0.1104, 0.0447], ["P", 0.1073, 0.8616, 0.0471], ["As", 0.3907, 0.6358, 0.0331], ["P", 0.6118, 0.375, 0.0414], ["As", 0.8938, 0.1315, 0.0412], ["P", 0.6291, 0.8616, 0.0438], ["As", 0.8735, 0.605, 0.0483], ["Ga", 0.0464, 0.2397, 0.9987], ["Ga", 0.2371, 0.9739, 0.0073], ["Ga", 0.9941, 0.723, 0.0042], ["Ga", 0.237, 0.5328, 0.9936], ["Ga", 0.502, 0.2236, 0.0044], ["Ga", 0.7454, 0.0016, 0.0103], ["Ga", 0.5508, 0.7406, 0.9876], ["Ga", 0.75, 0.4853, 0.0029], ["O", 0.384, 0.4455, 0.5529], ["Si", 0.8096, 0.705, 0.6714], ["Si", 0.4466, 0.7884, 0.521], ["O", 0.165, 0.5003, 0.8114], ["Si", 0.6039, 0.5473, 0.6762], ["O", 0.966, 0.2727, 0.4975], ["O", 0.994, 0.3264, 0.5732], ["Si", 0.0946, 0.1401, 0.7868], ["O", 0.208, 0.5921, 0.534], ["O", 0.2404, 0.0417, 0.5904], ["O", 0.5199, 0.7968, 0.9371], ["Si", 0.6321, 0.1105, 0.9525], ["O", 0.3869, 0.8152, 0.7321], ["Si", 0.0735, 0.0375, 0.9377], ["O", 0.7335, 0.2615, 0.4802], ["Si", 0.0826, 0.8923, 0.4956], ["Si", 0.7261, 0.82, 0.5152], ["O", 0.3857, 0.2019, 0.5639], ["O", 0.7467, 0.913, 0.8111], ["Si", 0.5121, 0.4225, 0.5293], ["O", 0.0794, 0.2802, 0.802], ["O", 0.3175, 0.8346, 0.6167], ["Si", 0.9203, 0.9598, 0.5607], ["O", 0.2142, 0.7155, 0.9045], ["O", 0.8893, 0.8725, 0.7503], ["Si", 0.7095, 0.0099, 0.8447], ["Si", 0.3474, 0.9424, 0.5858], ["O", 0.3362, 0.7305, 0.8334], ["O", 0.6133, 0.4017, 0.5654], ["Si", 0.2016, 0.0432, 0.8593], ["O", 0.7583, 0.3282, 0.629], ["Si", 0.5162, 0.7431, 0.7388], ["O", 0.6801, 0.2619, 0.7597], ["O", 0.1601, 0.7678, 0.4808], ["O", 0.6906, 0.977, 0.9575], ["O", 0.2309, 0.1357, 0.7682], ["Si", 0.0638, 0.3368, 0.6166], ["Si", 0.8496, 0.3525, 0.487], ["O", 0.7148, 0.1872, 0.9222], ["O", 0.322, 0.1063, 0.8413], ["Si", 0.1743, 0.3658, 0.8264], ["O", 0.8285, 0.0739, 0.8645], ["Si", 0.0167, 0.2217, 0.5399], ["O", 0.5524, 0.7232, 0.8613], ["O", 0.8169, 0.4584, 0.7648], ["Si", 0.8461, 0.1654, 0.9023], ["Si", 0.2443, 0.716, 0.6305], ["O", 0.6576, 0.1502, 0.0021], ["O", 0.7632, 0.8399, 0.4691], ["O", 0.1124, 0.7081, 0.6092], ["Si", 0.5891, 0.2197, 0.7944], ["Si", 0.8418, 0.2428, 0.6584], ["O", 0.2202, 0.6669, 0.7581], ["O", 0.9457, 0.1, 0.5507], ["O", 0.3458, 0.9583, 0.4447], ["O", 0.1253, 0.5376, 0.4576], ["O", 0.5793, 0.1003, 0.4595], ["O", 0.8535, 0.395, 0.9711], ["O", 0.4653, 0.1605, 0.7758], ["Si", 0.1221, 0.6263, 0.4959], ["O", 0.0255, 0.4836, 0.9191], ["O", 0.4114, 0.7436, 0.4744], ["O", 0.6055, 0.1325, 0.5403], ["Si", 0.8914, 0.4262, 0.9238], ["O", 0.437, 0.5239, 0.837], ["O", 0.8324, 0.2928, 0.7044], ["O", 0.7914, 0.8498, 0.6658], ["O", 0.0912, 0.2825, 0.9482], ["Si", 0.8539, 0.5987, 0.7608], ["Si", 0.6026, 0.811, 0.8966], ["O", 0.5603, 0.2238, 0.6151], ["O", 0.8729, 0.3961, 0.4401], ["O", 0.8998, 0.7196, 0.9596], ["O", 0.1955, 0.2725, 0.6119], ["O", 0.7868, 0.6926, 0.7911], ["Si", 0.4468, 0.4205, 0.8023], ["O", 0.1066, 0.717, 0.8293], ["Si", 0.1415, 0.3939, 0.9218], ["O", 0.6608, 0.4538, 0.708], ["O", 0.9269, 0.9417, 0.6089], ["O", 0.3143, 0.3203, 0.8121], ["O", 0.4756, 0.0078, 0.5964], ["O", 0.6199, 0.947, 0.8781], ["O", 0.5374, 0.5312, 0.4993], ["Si", 0.7862, 0.6636, 0.9367], ["O", 0.146, 0.1039, 0.4292], ["O", 0.5827, 0.8345, 0.522], ["O", 0.1388, 0.8738, 0.7358], ["O", 0.3138, 0.194, 0.4655], ["O", 0.5245, 0.6466, 0.7013], ["O", 0.2213, 0.9036, 0.863], ["O", 0.7907, 0.9207, 0.5438], ["Si", 0.6021, 0.1943, 0.4951], ["O", 0.9371, 0.6617, 0.6542], ["O", 0.8876, 0.3048, 0.8951], ["O", 0.682, 0.6242, 0.973], ["O", 0.7366, 0.7631, 0.9064], ["Si", 0.2171, 0.7623, 0.8575], ["O", 0.9193, 0.5815, 0.5804], ["O", 0.9394, 0.0923, 0.9323], ["O", 0.289, 0.8665, 0.9683], ["O", 0.1663, 0.0884, 0.9042], ["Si", 0.2474, 0.1826, 0.5766], ["O", 0.9827, 0.6413, 0.5079], ["O", 0.816, 0.6564, 0.7176], ["O", 0.9873, 0.967, 0.6846], ["O", 0.0895, 0.065, 0.829], ["O", 0.2327, 0.7209, 0.6795], ["Si", 0.0112, 0.6059, 0.6172], ["O", 0.0089, 0.0748, 0.7547], ["O", 0.5122, 0.6816, 0.7832], ["Si", 0.2457, 0.7736, 0.7255], ["Si", 0.8706, 0.593, 0.5348], ["Si", 0.8744, 0.9663, 0.6537], ["Si", 0.3291, 0.5761, 0.5627], ["O", 0.6402, 0.8268, 0.7432], ["Si", 0.2516, 0.0642, 0.4626], ["Si", 0.7629, 0.8269, 0.7721], ["O", 0.2526, 0.4582, 0.9452], ["O", 0.7627, 0.6871, 0.5324], ["Si", 0.5113, 0.1396, 0.5787], ["O", 0.3605, 0.8939, 0.5391], ["O", 0.4264, 0.6783, 0.5519], ["Si", 0.7449, 0.3676, 0.7343], ["O", 0.3071, 0.5955, 0.6112], ["O", 0.9835, 0.2594, 0.6479], ["O", 0.9858, 0.9278, 0.4624], ["O", 0.547, 0.3305, 0.8226], ["O", 0.6516, 0.625, 0.4326], ["O", 0.1601, 0.2035, 0.5377], ["O", 0.7003, 0.6308, 0.6512], ["Si", 0.6213, 0.357, 0.6129], ["O", 0.4949, 0.16, 0.9517], ["O", 0.0248, 0.876, 0.5401], ["O", 0.829, 0.4623, 0.5174], ["O", 0.9963, 0.6054, 0.7681], ["O", 0.1842, 0.996, 0.4989], ["O", 0.5521, 0.4576, 0.6406], ["O", 0.0761, 0.8894, 0.9388], ["O", 0.141, 0.6784, 0.9779], ["O", 0.8049, 0.5385, 0.9117], ["Si", 0.3392, 0.1737, 0.7978], ["Si", 0.1214, 0.6247, 0.7908], ["Si", 0.0074, 0.9421, 0.7323], ["O", 0.1205, 0.0792, 0.9835], ["Si", 0.4632, 0.6649, 0.8287], ["O", 0.0723, 0.4771, 0.6293], ["O", 0.4439, 0.4404, 0.7564], ["O", 0.5107, 0.305, 0.4999], ["Si", 0.1849, 0.7892, 0.9458], ["O", 0.1739, 0.3525, 0.8752], ["O", 0.8092, 0.0986, 0.6554], ["O", 0.6409, 0.1184, 0.8235]]}, "structure_after_r2scan": {"lattice_angstrom": [[11.115, 0.0, 0.0], [0.0, 11.115, 0.0], [0.0, 0.0, 32.836]], "sites_fractional": [["Ga", 0.0122, 0.0017, 0.4139], ["Ga", 0.2446, 0.245, 0.4152], ["Ga", 0.0007, 0.4972, 0.4202], ["Ga", 0.2809, 0.7946, 0.4319], ["Ga", 0.4913, 0.021, 0.42], ["Ga", 0.7535, 0.2876, 0.4115], ["Ga", 0.4981, 0.604, 0.4514], ["Ga", 0.7298, 0.7551, 0.4227], ["P", 0.1217, 0.3756, 0.3793], ["As", 0.3827, 0.1402, 0.3719], ["P", 0.1345, 0.8714, 0.3784], ["As", 0.3694, 0.6313, 0.3897], ["P", 0.6074, 0.396, 0.3814], ["As", 0.8677, 0.1268, 0.3811], ["P", 0.6148, 0.8848, 0.3815], ["As", 0.8793, 0.6394, 0.3829], ["Ga", 0.0024, 0.2472, 0.3374], ["Ga", 0.2483, 0.002, 0.337], ["Ga", 0.0092, 0.75, 0.3381], ["Ga", 0.2488, 0.5056, 0.3404], ["Ga", 0.5207, 0.2632, 0.3357], ["Ga", 0.7399, 0.9997, 0.3382], ["Ga", 0.5001, 0.7473, 0.3412], ["Ga", 0.7468, 0.5055, 0.3409], ["P", 0.125, 0.125, 0.2962], ["As", 0.375, 0.375, 0.2962], ["P", 0.125, 0.625, 0.2962], ["As", 0.375, 0.875, 0.2962], ["P", 0.625, 0.125, 0.2962], ["As", 0.875, 0.375, 0.2962], ["P", 0.625, 0.625, 0.2962], ["As", 0.875, 0.875, 0.2962], ["Ga", 0.0044, 0.0, 0.2539], ["Ga", 0.2456, 0.25, 0.2539], ["Ga", 0.0044, 0.5, 0.2539], ["Ga", 0.2456, 0.75, 0.2539], ["Ga", 0.5044, 0.0, 0.2539], ["Ga", 0.7456, 0.25, 0.2539], ["Ga", 0.5044, 0.5, 0.2539], ["Ga", 0.7456, 0.75, 0.2539], ["P", 0.125, 0.375, 0.2116], ["As", 0.375, 0.125, 0.2116], ["P", 0.125, 0.875, 0.2116], ["As", 0.375, 0.625, 0.2116], ["P", 0.625, 0.375, 0.2116], ["As", 0.875, 0.125, 0.2116], ["P", 0.625, 0.875, 0.2116], ["As", 0.875, 0.625, 0.2116], ["Ga", 0.0044, 0.25, 0.1693], ["Ga", 0.2456, 0.0, 0.1693], ["Ga", 0.0044, 0.75, 0.1693], ["Ga", 0.2456, 0.5, 0.1693], ["Ga", 0.5044, 0.25, 0.1693], ["Ga", 0.7456, 0.0, 0.1693], ["Ga", 0.5044, 0.75, 0.1693], ["Ga", 0.7456, 0.5, 0.1693], ["P", 0.125, 0.125, 0.1269], ["As", 0.375, 0.375, 0.1269], ["P", 0.125, 0.625, 0.1269], ["As", 0.375, 0.875, 0.1269], ["P", 0.625, 0.125, 0.1269], ["As", 0.875, 0.375, 0.1269], ["P", 0.625, 0.625, 0.1269], ["As", 0.875, 0.875, 0.1269], ["Ga", 0.0036, 0.0027, 0.0861], ["Ga", 0.2457, 0.2514, 0.085], ["Ga", 0.0113, 0.4928, 0.0867], ["Ga", 0.2486, 0.746, 0.0829], ["Ga", 0.5062, 0.9953, 0.085], ["Ga", 0.7452, 0.2503, 0.0823], ["Ga", 0.4983, 0.5074, 0.0827], ["Ga", 0.7487, 0.7443, 0.0865], ["P", 0.1366, 0.3859, 0.0409], ["As", 0.3629, 0.1105, 0.044], ["P", 0.1048, 0.8608, 0.0468], ["As", 0.3874, 0.6359, 0.0329], ["P", 0.6102, 0.3754, 0.0415], ["As", 0.891, 0.1318, 0.0407], ["P", 0.6271, 0.8613, 0.0435], ["As", 0.871, 0.6063, 0.0475], ["Ga", 0.042, 0.2415, 0.999], ["Ga", 0.234, 0.974, 0.0069], ["Ga", 0.9892, 0.7248, 0.0028], ["Ga", 0.2327, 0.5322, 0.9933], ["Ga", 0.4994, 0.2254, 0.0044], ["Ga", 0.743, 0.0012, 0.0098], ["Ga", 0.5472, 0.7403, 0.9881], ["Ga", 0.747, 0.4859, 0.0026], ["O", 0.3763, 0.4472, 0.5525], ["Si", 0.7989, 0.7043, 0.672], ["Si", 0.4369, 0.7881, 0.5209], ["O", 0.1529, 0.5036, 0.8124], ["Si", 0.5926, 0.547, 0.6769], ["O", 0.9582, 0.2744, 0.4974], ["O", 0.9822, 0.3245, 0.5738], ["Si", 0.0856, 0.1422, 0.7874], ["O", 0.1975, 0.5911, 0.5343], ["O", 0.2285, 0.04, 0.5899], ["O", 0.5144, 0.7966, 0.9378], ["Si", 0.627, 0.1102, 0.9528], ["O", 0.3752, 0.8145, 0.7323], ["Si", 0.0664, 0.0377, 0.9392], ["O", 0.726, 0.2607, 0.4806], ["Si", 0.0729, 0.8926, 0.4954], ["Si", 0.7163, 0.8179, 0.516], ["O", 0.3733, 0.2018, 0.5637], ["O", 0.7345, 0.918, 0.8104], ["Si", 0.5056, 0.4258, 0.5296], ["O", 0.0705, 0.2837, 0.8011], ["O", 0.3056, 0.8333, 0.616], ["Si", 0.9098, 0.9604, 0.5608], ["O", 0.2056, 0.7195, 0.9038], ["O", 0.878, 0.8738, 0.7503], ["Si", 0.7015, 0.0113, 0.8457], ["Si", 0.3363, 0.9417, 0.5855], ["O", 0.3239, 0.7314, 0.8321], ["O", 0.605, 0.4036, 0.5662], ["Si", 0.1929, 0.0472, 0.8603], ["O", 0.7459, 0.3272, 0.6301], ["Si", 0.5051, 0.7436, 0.7393], ["O", 0.6691, 0.2638, 0.7616], ["O", 0.1488, 0.7671, 0.4812], ["O", 0.6861, 0.9767, 0.9569], ["O", 0.2223, 0.136, 0.7691], ["Si", 0.0516, 0.3343, 0.6173], ["Si", 0.8408, 0.3526, 0.487], ["O", 0.709, 0.1875, 0.9224], ["O", 0.3121, 0.1134, 0.8426], ["Si", 0.1642, 0.3684, 0.8264], ["O", 0.8225, 0.0722, 0.8651], ["Si", 0.0058, 0.2216, 0.54], ["O", 0.54, 0.7266, 0.8617], ["O", 0.8043, 0.4605, 0.7656], ["Si", 0.8401, 0.1646, 0.9028], ["Si", 0.2326, 0.7154, 0.6306], ["O", 0.6534, 0.1488, 0.0022], ["O", 0.7541, 0.8347, 0.4697], ["O", 0.1004, 0.7062, 0.6096], ["Si", 0.579, 0.2217, 0.7966], ["Si", 0.8291, 0.242, 0.6596], ["O", 0.2067, 0.6658, 0.7576], ["O", 0.933, 0.1002, 0.5497], ["O", 0.3393, 0.9583, 0.444], ["O", 0.1175, 0.5375, 0.458], ["O", 0.5711, 0.1025, 0.4595], ["O", 0.8486, 0.3949, 0.9704], ["O", 0.4565, 0.1617, 0.7773], ["Si", 0.1118, 0.6265, 0.4964], ["O", 0.019, 0.4831, 0.918], ["O", 0.403, 0.7434, 0.4741], ["O", 0.5938, 0.1338, 0.5407], ["Si", 0.8853, 0.4252, 0.9231], ["O", 0.4255, 0.5267, 0.8376], ["O", 0.8201, 0.2916, 0.7056], ["O", 0.7823, 0.8489, 0.6655], ["O", 0.0862, 0.2834, 0.9482], ["Si", 0.8414, 0.6007, 0.7618], ["Si", 0.5951, 0.8111, 0.8972], ["O", 0.547, 0.2253, 0.6151], ["O", 0.8656, 0.3955, 0.4398], ["O", 0.8954, 0.715, 0.9579], ["O", 0.1831, 0.2702, 0.6122], ["O", 0.7742, 0.6956, 0.7917], ["Si", 0.4373, 0.4228, 0.8033], ["O", 0.0951, 0.7223, 0.829], ["Si", 0.1354, 0.3945, 0.9216], ["O", 0.6507, 0.4522, 0.7079], ["O", 0.9169, 0.9449, 0.6091], ["O", 0.3039, 0.3248, 0.8109], ["O", 0.4637, 0.0082, 0.5964], ["O", 0.6125, 0.9468, 0.8784], ["O", 0.5324, 0.5344, 0.4994], ["Si", 0.7797, 0.661, 0.9358], ["O", 0.1418, 0.1039, 0.4281], ["O", 0.5729, 0.8336, 0.522], ["O", 0.1279, 0.8743, 0.7359], ["O", 0.3077, 0.1928, 0.4657], ["O", 0.5139, 0.6466, 0.702], ["O", 0.2145, 0.9077, 0.8611], ["O", 0.7804, 0.9194, 0.5441], ["Si", 0.5936, 0.1959, 0.4955], ["O", 0.9257, 0.659, 0.6549], ["O", 0.8822, 0.3033, 0.8945], ["O", 0.6772, 0.6234, 0.9724], ["O", 0.7289, 0.76, 0.9053], ["Si", 0.207, 0.7663, 0.857], ["O", 0.9089, 0.579, 0.581], ["O", 0.9328, 0.0929, 0.9333], ["O", 0.2842, 0.8686, 0.967], ["O", 0.1595, 0.0875, 0.9056], ["Si", 0.2353, 0.1813, 0.5768], ["O", 0.9719, 0.6393, 0.5081], ["O", 0.8044, 0.6572, 0.7183], ["O", 0.9766, 0.9687, 0.6851], ["O", 0.0802, 0.071, 0.8303], ["O", 0.2213, 0.7217, 0.6796], ["Si", 0.0, 0.6034, 0.618], ["O", 0.0002, 0.0752, 0.7555], ["O", 0.5026, 0.6836, 0.7838], ["Si", 0.2341, 0.7733, 0.7258], ["Si", 0.8604, 0.5916, 0.5354], ["Si", 0.864, 0.9668, 0.6541], ["Si", 0.3188, 0.5764, 0.5629], ["O", 0.629, 0.8282, 0.743], ["Si", 0.245, 0.0635, 0.4622], ["Si", 0.7511, 0.8296, 0.7722], ["O", 0.2467, 0.4603, 0.9442], ["O", 0.7523, 0.6855, 0.5335], ["Si", 0.4989, 0.1403, 0.5789], ["O", 0.3511, 0.8943, 0.5387], ["O", 0.4154, 0.6787, 0.5518], ["Si", 0.7331, 0.3681, 0.7355], ["O", 0.2958, 0.5951, 0.6114], ["O", 0.9706, 0.2578, 0.6486], ["O", 0.9772, 0.9284, 0.4617], ["O", 0.5348, 0.3319, 0.8245], ["O", 0.6432, 0.6217, 0.4301], ["O", 0.1489, 0.2025, 0.5377], ["O", 0.6894, 0.6302, 0.6519], ["Si", 0.6097, 0.3576, 0.6136], ["O", 0.4902, 0.1602, 0.9517], ["O", 0.0144, 0.8774, 0.5399], ["O", 0.8181, 0.4621, 0.5172], ["O", 0.9837, 0.6075, 0.7688], ["O", 0.1756, 0.9952, 0.4981], ["O", 0.5401, 0.4583, 0.6411], ["O", 0.0682, 0.8895, 0.9398], ["O", 0.1375, 0.6789, 0.9775], ["O", 0.7975, 0.5361, 0.9103], ["Si", 0.3296, 0.1772, 0.7987], ["Si", 0.109, 0.6273, 0.7914], ["Si", 0.9969, 0.9432, 0.7329], ["O", 0.1148, 0.0798, 0.9843], ["Si", 0.452, 0.6673, 0.8291], ["O", 0.061, 0.4747, 0.6298], ["O", 0.4415, 0.4428, 0.7574], ["O", 0.5042, 0.3085, 0.5], ["Si", 0.1789, 0.7904, 0.9458], ["O", 0.1667, 0.3516, 0.8749], ["O", 0.7966, 0.0979, 0.6562], ["O", 0.633, 0.1224, 0.8258]]}, "definitions": "The barrier for holes is the channel's valence edge less the insulator's, and that for electrons is the insulator's conduction edge less the channel's. By our own rule, the glass's valence edge passes over one filled level for every 20 anions, which in oxides usually puts it 0.2 to 0.7 eV under the highest, and with nitrogen can put it further. Its conduction edge passes over up to as many empty levels that are spread over fewer than ten atoms.", "run_times": ["r²SCAN and HSE06 on the channel's crystal in our DFT code (8 atoms): 49 s on 16 vCPUs (AMD EPYC).", "melt, quench and vibrations of the glass with PET-MAD, 6 runs (117 atoms): 2,438 to 2,602 s each on 4 vCPUs (AMD EPYC).", "r²SCAN relaxation of the glass in our DFT code, 6 runs (117 atoms): 114 to 294 s each on 16 vCPUs (AMD EPYC, Intel Xeon).", "levels of the glass in our DFT code, once with HSE06 and twice with dielectric-dependent PBE0, 6 runs (117 atoms): 205 to 374 s each on 16 vCPUs (AMD EPYC, Intel Xeon).", "melt and quench of the insulator on the channel with PET-MAD, 10 runs (241 atoms): 637 to 1,787 s each on 16 vCPUs (AMD EPYC, Intel Xeon).", "r²SCAN relaxation of the stack in our DFT code, 10 runs (241 atoms): 164 to 292 s each on 16 vCPUs (AMD EPYC, Intel Xeon)."]}